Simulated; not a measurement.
{"formula": "CsTmCdTe3", "space_group": "Cmcm", "property": "an insulator's band gap by Slater's half-occupation idea, a semilocal stand-in for GW", "method": {"name": "the DFT-1/2 method, starting from the crystal as relaxed in r²SCAN+rVV10", "program": "VASP 6.6.1; Quantum ESPRESSO 7.5 for the free atoms' tabulated potentials", "run_in": "PBEsol-1/2", "in_general": "Ferreira, Marques and Teles's method (2008) adds to PBEsol the change in an atom's potential on losing half an electron, cut off to give the widest gap. It is self-consistent, without spin–orbit coupling. Against Tran and Blaha's measured gaps (2017), ours average 0.3 eV too wide for 32 semiconductors (at worst 1.0), and too narrow for five wide-gap oxides (0.5), seven wide-gap halides (1.0), and copper(I) oxide and halides (0.9). Quantum ESPRESSO's atomic code gives that change in the potential, and VASP the levels. Our own scripts trim the change, add it to the PAW data, choose the shells and radii, and find the band edges.", "caveats": ["Its base functional and its rule for d shells were kept here partly because the alternatives overshot measured gaps further, and this crystal may have been among those compared.", "Our PAW files hold the 4f electrons of Tm in the core, as those of a trivalent ion, so its 4f moments and levels are left out unless a method treats that shell by name."]}, "structure": {"cell": {"a": 4.453, "b": 16.736, "c": 11.683}, "sites": [["Cs", "4c", 0, 0.2509, 0.25], ["Tm", "4a", 0, 0, 0], ["Cd", "4c", 0, 0.5418, 0.25], ["Te", "4c", 0, 0.9363, 0.25], ["Te", "8f", 0, 0.3766, 0.5427]], "relaxed_in": "r²SCAN+rVV10", "starting_structure": "a measured one from the Crystallography Open Database"}, "values": {"band_gap_in_PBEsol-1/2_in_eV": 2.69, "excess_of_the_least_direct_gap_over_the_band_gap_in_PBEsol-1/2_in_eV": 0}, "notes_on_the_results": {"notes": ["Band gap in PBEsol-1/2, by VASP, on the structure that r²SCAN+rVV10 gave: 2.69 eV, direct, at Γ.", "In plain PBEsol, the valence top's projection on the atoms' orbitals is 87% Te p. Half an electron was taken from Te 5p.", "The radius was scanned on a coarser k-mesh, where plain PBEsol gives a gap of 1.41 eV. With Te 5p's potential cut off at 1.81, 2.12 and 2.47 Å, the gap is 2.48, 2.69 and 2.56 eV, so 2.15 Å was taken, at the peak of a curve through those.", "With the correction, the projection is 87% Te p at the valence top, and 38% Tm d, 26% Cd s and 10% Tm s at the conduction bottom.", "Band gap in r²SCAN+rVV10 itself, by our DFT code in the ground state: 1.84 eV, indirect, from Γ to the zone-boundary point k = (0, 1, 0). Here k is in the reciprocal axes of the conventional cell."]}, "run_times": {"this_calculation": ["VASP, PBEsol-1/2 ground state and band-edge search, with the coarser runs that choose the correction (12 atoms, 24 k-points): 4.5 min on 16 vCPUs (AMD EPYC)."]}}